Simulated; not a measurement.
{"formula": "Rb3Ag2Br7", "space_group": "I4/mmm", "property": "orbital make-up of the electronic states", "method": {"name": "r²SCAN+rVV10, with Löwdin's projections of the states", "program": "our DFT code", "known_error": "In our tests on 61 crystals, our DFT code and VASP agreed within 0.05 eV on a centre and 1 point on a share nine times in ten, but another choice of orbitals often changes a share by 10 to 60% of itself, and typically moves a centre by 0.1 eV, or by 0.3 for an early metal's d and 0.7 for a metal's p."}, "notes": ["Our DFT code projects the states on free atoms' orbitals, made orthogonal by Löwdin's method, and our own script averages over energy, so counts and shares are approximate.", "A shell's centre is the mean energy of the middle 80% of its filled states, over all its element's atoms, and its marks are the means around their 10% and 90% points. Its count includes its share of the bonds, so a formally empty shell has one too.", "Energies are from the Fermi level, and states are counted down to −12 eV, or −17 for Rb 4p and Br 4p. A shell may have gaps between its marks, so its centre is a mean and needn't be a level. Weight in a distant band can pull a mark far out, and the centre too.", "Densities of states are of both spins, and are converged to about 5%, except beside narrow peaks and in dips. Those at the Fermi level are averaged over about 0.1 eV, so beside a steep edge they take in its tail.", "The empty d shell of Rb isn't projected on, though those of Ca, Sr and Ba are. So the other atoms' figures take in part of that weight, and can read up to about a fifth higher than they would beside one of those three.", "The rest of the states lies in shells that aren't named, such as most elements' outer s, or in no orbital, as between the atoms. Most metals' empty p shells aren't projected on, so their neighbours' counts and shares take in part of that weight.", "These states are calculated without spin–orbit coupling, which would split Br 4p and Rb 4p."], "caution": "The crystal's structure or ground state is in some doubt; see the notes after the results.", "structure": {"cell": {"a": 5.337, "c": 27.148}, "sites": [["Rb", "2a", 0, 0, 0], ["Rb", "4e", 0, 0, 0.1789], ["Ag", "4e", 0, 0, 0.402], ["Br", "2b", 0, 0, 0.5], ["Br", "4e", 0, 0, 0.3035], ["Br", "8g", 0, 0.5, 0.0928]], "relaxed_in": "r²SCAN+rVV10", "starting_structure": "a calculated one from the Alexandria database"}, "values": {"filled_shells": {"Rb 4p": {"electrons_per_atom": 6.0, "centre_eV": -9.9, "lower_mark_eV": -9.9, "upper_mark_eV": -9.9}, "Ag 4d": {"electrons_per_atom": 9.6, "centre_eV": -3.8, "lower_mark_eV": -4.9, "upper_mark_eV": -1.7}, "Br 4p": {"electrons_per_atom": 5.6, "centre_eV": -1.96, "lower_mark_eV": -4.4, "upper_mark_eV": -0.9}}, "states_at_the_fermi_level_per_eV_per_atom": 0.18, "mean_states_per_eV_per_atom_in_ranges_from_the_fermi_level": {"−1.5 to 0 eV": 0.93, "−0.3 to 0 eV": 0.19, "0 to 0.3 eV": 0.2, "0 to 1.5 eV": 0.11}, "shares_at_the_fermi_level_percent": {"Br 4p": 70, "Ag 4d": 27, "the rest": 3}, "states_at_the_fermi_level_per_eV_per_atom_of_its_element": {"Ag 4d": 0.29, "Br 4p": 0.21}}, "ground_state": {"method": "r²SCAN+rVV10", "program": "our DFT code", "energy_above_hull_meV_per_atom": 1, "magnetic_order": "none"}, "notes_on_the_results": {"notes": ["Within 1.5 eV of the Fermi level the density of states, per eV and atom and averaged over about 0.1 eV, is highest (2.35) at −1.20 eV. It stays above half of that from −1.83 to −0.98 eV, which reaches beyond those 1.5 eV. Within 1.5 eV of the Fermi level it is lowest (0.000) at the upper end of that range.", "The remaining notes are on the crystal's structure and ground state.", "By the formula's charges, there are holes on its Ag or its anions, which r²SCAN+rVV10 may spread too far. So the real crystal may have moments or a gap, as most other salts with such holes do in our calculations."]}, "run_times": {"this_property": ["Our DFT code, r²SCAN+rVV10 single point with density of states (12 atoms, 7×7×7 k-mesh, 13×13×13 k-mesh for the density of states): 27 s on 16 vCPUs (AMD EPYC)."]}}